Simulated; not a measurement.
{"formula": "RbBaPdF6", "space_group": "Imma", "property": "magnetic ground state among collinear orders", "method": {"name": "r²SCAN", "program": "dft", "known_error": "On insulators without a U in our tests, it told rightly whether a magnet has a net moment or is an antiferromagnet in 124 of 135, missed measured ordered moments by 0.4 μB on average, and gave an order to 9 of 22 that really have none. Its competing phases and elements may have used any of our builds. Put on one zero, their energies agreed within 0.13 meV per atom in nine of ten, but about one magnetic run in fifty ended in another state."}, "notes": ["The moments are spins alone, and a site's is that within a sphere whose radius is about 0.4 of its atom's shortest bond."], "caution": "Some of these results are doubtful; see the notes after them.", "structure": {"cell": {"a": 8.176, "b": 8.374, "c": 10.054}, "sites": [["Rb", "4e", 0, 0.25, 0.5823], ["Ba", "4a", 0, 0, 0], ["Pd", "4c", 0.25, 0.25, 0.25], ["F", "4e", 0, 0.25, 0.1788], ["F", "4e", 0, 0.25, 0.8584], ["F", "16j", 0.2095, 0.0855, 0.3842]], "relaxed_in": "r²SCAN", "starting_structure": "a calculated one from the Alexandria database"}, "values": {"magnetic_order": "antiferromagnetic", "kind_of_order_is_decided_in_this_method": true, "net_moment_μB_per_formula_unit": 0.0, "site_moments_μB": {"Pd": [0.54, -0.54]}, "list_of_orders": [{"order": "the ground state's order (spins opposed in all of the Pd–Pd pairs at 4.09 Å and all at 6.54 Å)", "energy_meV_per_magnetic_atom": -131}, {"order": "spins opposed in all of the Pd–Pd pairs at 4.09 Å and none at 6.54 Å", "energy_meV_per_magnetic_atom": -130}, {"order": "spins opposed in none of the Pd–Pd pairs at 4.09 Å and half at 6.54 Å", "energy_meV_per_magnetic_atom": 0.0}, {"order": "parallel spins", "energy_meV_per_magnetic_atom": 0}]}, "ground_state": {"method": "r²SCAN", "program": "dft", "energy_above_hull_meV_per_atom": 45}, "notes_on_the_results": {"notes": ["By their coarse meshes of k-points, the list's energies can be several meV off.", "Spins are opposed in all of the Pd–Pd pairs at 4.09 Å. The spins form alternating (101) layers, 3.2 Å apart. The pairs that F bridges at over 140° are Pd–F–Pd at 4.09 Å (141°), all opposed.", "This is the lowest state found from 14 collinear starts. The list's distances and energies, per Pd, are from rougher runs with fewer k-points, on one structure close to the final one. With the two compared states relaxed and with the full k-points, this state lies 102 meV per Pd below parallel spins. The list leaves out further states, from 0.0 up.", "Parallel spins gain 12.6 meV per Pd when they are relaxed from the opposed order's symmetrised structure, with the net moment held at 2 μB in the primitive cell, instead of the 0.2 that they had reached freely. That shifts atoms by up to 0.26 Å, and the gain includes any tilts or other moves that come with it. The comparison of the orders is with that state.", "Without a U, the gap in r²SCAN of a compound with moments on an open d shell can be several times too narrow."]}}